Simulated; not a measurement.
{"formula": "VPt", "space_group": "Pmma", "property": "surface energy and work function", "of": {"face": "(1 0 0)", "termination": "VPt, with VPt at 2.23 Å beneath it as cut"}, "method": {"name": "r²SCAN on a slab", "program": "dft", "known_error": "In our r²SCAN tests on four faces of Fe and Ni, work functions were 0.25 to 1.0 eV too low, and Fe's mean surface energy matched measurement; other magnets' are untested."}, "notes": ["The slab was started in the crystal's magnetic order, and no other was tried at the face.", "The surface stress is rough: in our test on one face of a metal, it went from 0.8 to 1.9 N/m with the mesh and the thickness.", "The moments are sizes, for each element's outermost atoms, however deep those lie. Each is within a sphere whose radius is about 0.4 of its atom's shortest bond, so a change in that bond at the face changes the value by that alone.", "The cut breaks 31.1 V–Pt (2.70 Å), 7.8 Pt–Pt (2.79 Å) and 7.8 V–V (2.77 Å) bonds per nm², for the two new faces together.", "The slab is bare and stoichiometric. A learned potential (PET-OMat) chose its cut and starting positions, from which r²SCAN relaxed it. A reconstruction may have been missed, and no other thickness was tried.", "The values leave out spin–orbit coupling.", "The remaining notes are on the crystal's structure and ground state.", "r²SCAN can give a metal moments that are too large, or that the real one lacks, and can choose the wrong order."], "structure": {"cell": {"a": 4.455, "b": 2.699, "c": 4.77}, "sites": [["V", "2e", 0.25, 0, 0.1724], ["Pt", "2f", 0.25, 0.5, 0.6766]], "relaxed_in": "r²SCAN", "starting_structure": "a calculated one from the Materials Project", "slab": {"atoms": 24, "thickness_A": 13.4, "surface_cell": {"a": 5.4, "b": 5.48, "gamma": 60.5}}}, "values": {"surface_energy_J_per_m2": 2.27, "work_function_eV": 4.62, "tensile_surface_stress_averaged_over_directions_N_per_m": 1.8, "outer_atoms_move_out_from_slab_middle_A": {"V": -0.04, "Pt": -0.02}, "moment_within_spheres_of_topmost_atoms_μB": {"V": 1.91}, "their_moment_within_spheres_in_the_crystal_μB": {"V": 1.39}}, "ground_state": {"method": "r²SCAN", "program": "dft", "energy_above_hull_meV_per_atom": 0, "magnetic_order": "antiferromagnetic"}, "run_times": {"this_property": ["The learned potential PET-OMat, first guess at the structure, which DFT may not use (8 atoms): 10 s on 4 vCPUs (Intel Xeon).", "The learned potential PET-OMat, screening and relaxations of candidate slabs, 3 runs (at most 96 atoms): from 19 s (1 face) to 1.9 min (12 faces) on 16 vCPUs, summing to 2.8 min.", "r²SCAN relaxation in a fixed cell, 3 runs (spin-polarised, cell with vacuum, 4 steps): from 54 s (24 atoms, 49 k-points) to 2.5 min (32 atoms, 49 k-points) on 16 vCPUs (AMD EPYC), summing to 4.5 min.", "r²SCAN single point, 6 runs (spin-polarised): from 18 s (8 atoms, 1,815 k-points) to 6.0 min (32 atoms, 121 k-points, cell with vacuum) on 16 vCPUs, summing to 9.5 min.", "Together these used 4.5 vCPU-hours.", "These runs were for 3 cuts of its faces together."]}}